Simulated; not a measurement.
{"property": "adsorption energy", "adsorbate": "CF2", "adsorbate_name": "difluorocarbene", "adsorbate_formula": "CF2", "surface": "bare IrO₂(110)", "series": ["Adsorption of CF2 on the bare (110) faces of rutile oxides, changing the metal"], "definition": "The energy of the slab with one adsorbate, less those of the relaxed clean slab and the free adsorbate, so that a negative one means binding. It has no zero-point, thermal or spin–orbit term.", "method": "Plane-wave PAW DFT, with a dipole correction and Gaussian smearing of 0.2 eV, extrapolated to none. r²SCAN+rVV10 relaxed the slabs at a cutoff of 570 eV with a shifted 2×2 mesh, and their energies are single points with a Γ-centred 3×3 mesh. rev-vdW-DF2 and vdW-DF2 each relaxed the lowest structure and its references again, with no search of its own (so a looser form may be lower in it) and with the slab scaled to its own lattice, at 510 eV (570 for vdW-DF2). The free adsorbate is in a box, at Γ with 0.01 eV of smearing. The DFT code's cutoffs are the middle of a smooth edge, and its single points have its search for lower electronic states. The slab's runs have no spin.", "slab": "The slab was cut from the bulk crystal, with 3 trilayers. The lowest is held at the bulk's places. Its cell has 72 O and 36 Ir, and one adsorbate on one side, which is 0.83 per nm².", "search": "The learned potential PET-MAD with D3 and another learned potential proposed poses from 208 starts and 24 further moves. DFT took a few steps in 12 trials, and went on to relax 3. The search was for the whole molecule, and didn't look for its reactions, whose products may lie much lower. Starts were put in contact, so a barrier may lie between the gas and a structure here.", "known_errors": "Against 5 measured energies of small molecules on RuO₂, IrO₂ and TiN, r²SCAN+rVV10 failed our check. It missed them by 0.47 eV on average (41% of their mean), mostly binding too strongly. The other methods' errors in the energies were 31% in rev-vdW-DF2, 17% in vdW-DF2 and 36% in RPBE. None of those adsorbates had F. Against the RPA on its own structures, on Cu, Ru, Mo and TiN, r²SCAN+rVV10 bound molecules more strongly by 0.42 eV on average (44%, in 38 cases), and atoms and radicals by 0.45 eV (12%, in 17). rev-vdW-DF2 did so by 21% and 13%. In 70 random cases, two searches that were at least as thorough as this one differed by over 0.05 eV in five (by up to 1.2 eV, or about 50%), and in a sixth only one of them found a minimum with the molecule whole. So a lower structure is missed in a few per cent or more. In 25 cases, 1.3 to 2 times the area moved the energy by 0.02 eV on average (1%), and 0.19 at most. On ten metallic faces two more held layers moved CO's and O's energies by 0.06 eV on average (2%), and by 0.13 at most.", "notes": ["This thin slab shears by about 0.2 Å across its rows, which a thick one may not."], "adsorption_energy_eV": {"r²SCAN+rVV10": -3.77, "rev-vdW-DF2": -3.35, "vdW-DF2": -2.68}, "agreement": "The 3 functionals agree on the sign. They span 1.09 eV, or 29% of r²SCAN+rVV10's value.", "lower_product_from_another_start": {"about": "So in r²SCAN+rVV10 the whole adsorbate is at best metastable. The barrier to this wasn't calculated and may be high, and other products may lie lower.", "binding": "It is split into CF (bonded to the surface's Ir and O) and F (bonded to the surface's Ir). Within the adsorbate 1 C–F bond opened. Within the slab 1 Ir–O bond opened.", "energy_from_the_same_zero_eV": {"r²SCAN+rVV10": -4.76, "rev-vdW-DF2": -4.38, "vdW-DF2": -4.1}}, "in_r²SCAN+rVV10": {"geometry": {"about": "A bond here is a distance within 0.4 Å of the sum of two covalent radii, or 0.3 Å with H.", "binding": "Its C is bonded to 1 Ir and 1 O of the surface.", "bonds_to_the_surface": {"adsorbate C (which had bonds to 2 F) to surface Ir (which had 5 O among its neighbours)": {"ang": [2.08], "bond_index_ICOBI": [0.67]}, "adsorbate C (which had bonds to 2 F) to surface O (which had bonds to 2 Ir)": {"ang": [1.44], "bond_index_ICOBI": [0.92]}}, "height_of_its_lowest_C_over_the_outermost_O_ang": 0.53, "its_most_changed_bonds_free_and_adsorbed_ang": {"C–F": [[1.305, 1.348], [1.305, 1.348]]}, "angles_free_and_adsorbed_deg": {"at its bonded C": [[104.5], [107.6]]}, "largest_move_in_the_slab_but_for_H_ang": {"O": 0.46}, "shortest_distance_to_its_periodic_images_ang": 9.66}, "parts_of_the_energy_eV": {"straining_the_slab": 0.98, "straining_the_adsorbate": 0.11, "joining_the_two_in_those_shapes": -4.86}, "rVV10's_term_within_the_whole_eV": -0.26, "bader_charges_e": {"net_on_the_adsorbate's_atoms": 0.25, "at_its_closest_bonds_before_and_after": {"surface Ir (which had 5 O among its neighbours)": [1.64, 1.56], "adsorbate C (which had bonds to 2 F)": [1.37, 1.58], "surface O (which had bonds to 2 Ir)": [-0.81, -0.98]}}, "dipole_of_the_free_adsorbate_debye": 0.68, "work_function_clean_and_covered_eV": [6.08, 6.24], "d_band_centre_of_the_clean_site_from_the_fermi_level_eV": {"Ir": -1.92}, "vibrations": {"about": "Harmonic and unscaled. The slab is fixed but for atoms bonded to the adsorbate (unless 6.5 or more times as heavy as their partner), so some modes are partly the slab's. The zero-point change is with all of it fixed. The adsorbed list has only modes with over 12% of their kinetic energy on the adsorbate. Modes against the surface are rough, and those under 100 cm⁻¹ aren't listed.", "free_per_cm": [1214, 1086, 669], "adsorbed_per_cm": [1113, 1090, 747, 730, 648, 553, 420, 323, 268, 226, 173, 105], "change_of_zero_point_energy_on_adsorption_eV": 0.12}, "other_relaxed_structures": [{"binding": "Its C is bonded to 1 Ir of the surface.", "closest_bonds": ["adsorbate C (which had bonds to 2 F) to surface Ir (which had 5 O among its neighbours), 1.87 Å"], "energy_from_the_same_zero_eV": -3.66}], "structure": {"about": "In Å, from the slab's nearest atom, with z along the outward normal.", "cell_ang": [[11.395, 0.0, 0.0], [-4.374, 10.522, 0.0], [0.0, 0.0, 26.0]], "adsorbate": ["C 0.76 1.14 0.43", "F 1.75 0.67 1.22", "F -0.06 1.87 1.22"], "nearest_atoms_of_the_slab": ["O 0.00 0.00 0.00", "Ir 1.44 2.16 -1.26", "O -0.54 2.12 -1.49", "O 2.17 0.32 -1.49", "Ir 1.11 -1.27 -1.29", "Ir -1.60 0.54 -1.29", "O -2.86 1.44 -0.12", "O 2.43 -2.09 -0.12", "O 0.83 4.07 -1.13", "O 3.45 2.33 -1.13", "O -0.27 -0.41 -2.48", "Ir -1.15 4.00 -1.39", "Ir 4.13 0.47 -1.39"]}}, "as_the_other_functionals_relaxed_it": {"rev-vdW-DF2": {"lattice_longer_by_percent": 0.6, "bond_from_its_C_to_Ir_ang": 2.1}, "vdW-DF2": {"lattice_longer_by_percent": 3.3, "bond_from_its_C_to_Ir_ang": 2.17}}, "orbital_levels_from_the_vacuum_eV": {"about": "An empty level within 1.2 eV of the vacuum is left out.", "r²SCAN+rVV10": {"free_adsorbate": {"highest_filled": -7.59, "lowest_empty": -3.33}}}, "runs_below": "They are those on the slab with its adsorbate, and any that ran out of memory. The references' had like inputs, and are left out with their warnings. The first steps were stopped after six on purpose, which the DFT code can call a failure.", "run_times": ["relaxations with a learned potential, and not DFT (111 atoms): 22 s on one shared H100.", "search for poses with the learned potential PET-MAD-S 1.6.0 and D3 (111 atoms): 669 s on 16 vCPUs (Intel Xeon).", "r²SCAN+rVV10 first steps from several poses in the DFT code, 4 runs (111 atoms): 300 to 1,040 s each on 8 vCPUs (AMD EPYC, Intel Xeon).", "r²SCAN+rVV10 relaxation, 3 runs (111 atoms): 202 to 404 s each on 8 vCPUs (Intel Xeon).", "r²SCAN+rVV10 forces at displaced structures, for vibrations, in the DFT code (111 atoms): 6,170 s on 8 vCPUs (Intel Xeon).", "run in the DFT code that needed more memory, 2 runs: 406 to 2,240 s each on 8 vCPUs (AMD EPYC, Intel Xeon).", "r²SCAN+rVV10 single point (111 atoms): 852 s on 16 vCPUs (Intel Xeon).", "r²SCAN+rVV10 single point, 2 runs (111 atoms): 457 to 1,623 s each on 8 vCPUs (AMD EPYC, Intel Xeon).", "rev-vdW-DF2 relaxation, 2 runs (111 atoms): 435 to 436 s each on 8 vCPUs (Intel Xeon).", "rev-vdW-DF2 single point, 2 runs (111 atoms): 175 to 235 s each on 8 vCPUs (Intel Xeon).", "vdW-DF2 relaxation, 2 runs (111 atoms): 468 to 514 s each on 8 vCPUs (Intel Xeon).", "vdW-DF2 single point, 2 runs (111 atoms): 116 to 145 s each on 16 vCPUs (Intel Xeon)."]}